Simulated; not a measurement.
{"material": "amorphous SiO₂/largely crystalline HfO₂ with an oxide layer of 75% Ac and 25% Lu", "family": "dipole layers between amorphous silica and largely crystalline hafnia", "design": {"dopant": "Ac", "codopant": "Lu", "share": 25}, "added_cations_1e14_per_cm2": {"Ac": 5.44, "Lu": 1.81}, "method": "Learned potentials made this structure. NEP89 quenched the two films, and PET-MAD relaxed them, and then, with every mass set to 25 u, melted the middle of the stack at 5000 K, held it at 3200 K for 4.5 ps, cooled it to 1400 K in 9 ps and then to 100 K, and relaxed it. r²SCAN at 500 eV (PAW, Γ point, dipole correction) then relaxed it for up to 12 steps, towards 0.12 eV/Å. Atoms tagged 0 stayed where the potentials put them, and those tagged 2 moved as one body. The undoped stacks' and crystalline oxides' values were calculated beforehand in the DFT code, with the same PAW files. A threshold shift is the vacuum step of a blank, which is the same stack with a layer of HfO₂, less this stack's.", "check_against_measurements": "This method missed its check: for six elements, differences between mean shifts were 0.32 V off, where 0.25 was allowed and predicting no change gives 0.44. That supports a large change's direction, and not its size. The other quantities are unchecked. No measured shift was compared for Ac. No measured shift was compared for Lu.", "limits": "There is no silicon channel, gate metal or fixed charge, and the layer was put at the interface by hand. The potentials have no explicit long-range electrostatics. PET-MAD's energies favour large dipoles more than r²SCAN's do, so it probably exaggerates differences between layers. The slab's free faces can set its gap. The melt's height is fixed by an assumed volume for each oxide, which the added thickness mostly repeats.", "note": "This is one small glass. Its step scatters from glass to glass by 0.6 to 1.2 V, depending on the layer, so only the mean of many is a prediction. A state's shares are as the DFT code divides it among the atoms, and another division would give other shares.", "zero_of_the_shifts": "The blank only adds HfO₂ to HfO₂, which should shift nothing, yet its vacuum step lies 0.26 ± 0.05 V from that of the stack with no layer, for an unknown cause. So the zero of these shifts is unsure by about that much, and those from the blank were mostly more negative than the measured ones.", "threshold_shift_of_all_cells_V": {"mean": -0.499, "standard_error": 0.071, "cells": 128, "mean_from_the_stack_with_no_layer": -0.234}, "r2SCAN": {"vacuum_step_hafnia_less_silica_eV": -1.638, "slab_gap_eV": 3.415, "highest_filled_state_shares": {"O": 0.94, "Si": 0.04, "Hf": 0.0, "Ac": 0.02, "Lu": 0.0}, "lowest_empty_state_shares": {"O": 0.41, "Si": 0.0, "Hf": 0.59, "Ac": 0.0, "Lu": 0.0}, "threshold_shift_V": 0.02, "largest_force_left_eV_per_angstrom": 0.077, "dopants": {"Ac": {"effective_coordination_number": 5.98, "oxygen_bond_angstrom": 2.564, "share_of_its_oxygens_on_Si": 0.72, "share_of_its_oxygens_on_Hf": 0.34}, "Lu": {"effective_coordination_number": 5.82, "oxygen_bond_angstrom": 2.239, "share_of_its_oxygens_on_Si": 0.64, "share_of_its_oxygens_on_Hf": 0.64}}, "Si_O_Si_bridges": 38, "oxygens_on_one_Si": 21, "O_O_bonds": 0}, "structure_from_the_learned_potentials": {"cell_angstrom": [10.5, 10.5, 30.0], "elements": "O O O O O O Si Si O Si Si O Si Si O O O Si O O O O O Si O Si O O O O O O Si O O Si Si Si O Si O O O O Si O O O Si O O Si Si Si O Si O O O Si O Si O O O Si O O O Si O O O Hf O Hf O O Hf O O O O O Hf Hf O O O O O O Hf O Hf O O O O Hf O O O O O O Hf Hf Hf Hf O O Hf O O O Hf Hf O O O Hf O O O Hf Hf Hf O Hf O O O Hf Hf O O Hf O O O O O Hf O Ac O O Lu O O Ac Ac O Ac O O O Lu O Ac O O Ac", "tags": "01001011010111000000111110000110010111011001010100001110001000111111111121122112221212221211211211112221111212112222212221212222212112111211211111111111111111111111", "positions_angstrom": [[6.141, 8.973, 7.503], [9.42, 3.594, 11.02], [9.391, 1.949, 9.263], [10.166, 5.298, 6.457], [1.171, 7.935, 10.115], [6.963, 2.756, 8.616], [8.432, 3.288, 9.616], [1.901, 1.746, 15.432], [1.742, 6.793, 5.685], [4.515, 8.807, 10.696], [8.683, 5.002, 7.063], [5.929, 2.417, 15.517], [5.47, 2.885, 13.999], [5.009, 6.714, 15.972], [5.403, 3.307, 6.658], [3.148, 7.397, 7.862], [1.824, 9.548, 8.186], [3.17, 6.574, 6.457], [3.683, 3.306, 8.636], [4.172, 9.455, 9.252], [5.45, 9.805, 11.51], [6.743, 3.792, 13.345], [7.189, 3.337, 10.85], [2.836, 3.798, 10.011], [5.09, 7.353, 10.357], [0.199, 6.823, 6.207], [8.494, 9.266, 6.779], [4.538, 7.1, 5.729], [6.724, 8.22, 5.208], [3.39, 2.707, 11.03], [0.855, 3.97, 12.615], [7.877, 6.436, 6.842], [0.592, 8.653, 8.773], [1.236, 4.016, 9.942], [10.077, 9.801, 9.256], [9.061, 0.418, 9.746], [1.584, 8.309, 11.655], [9.234, 6.507, 12.478], [7.638, 0.006, 9.017], [6.863, 4.574, 11.909], [9.65, 5.798, 13.845], [3.407, 5.007, 6.709], [8.854, 4.558, 8.637], [1.666, 7.236, 12.811], [5.357, 8.448, 6.146], [5.364, 1.587, 13.04], [4.016, 9.436, 6.488], [0.101, 5.208, 16.506], [8.147, 7.855, 5.997], [7.968, 3.675, 6.378], [6.979, 1.038, 6.67], [7.304, 10.127, 7.491], [0.025, 6.632, 17.28], [4.82, 5.808, 10.046], [9.423, 0.106, 13.889], [4.506, 4.257, 7.624], [0.11, 7.644, 7.609], [5.345, 5.358, 8.538], [7.781, 5.871, 12.002], [3.329, 9.028, 7.937], [9.567, 7.525, 5.229], [6.842, 2.643, 7.006], [4.185, 3.789, 14.324], [8.892, 0.214, 11.365], [3.158, 8.862, 11.607], [9.617, 9.728, 12.549], [3.28, 5.376, 10.16], [6.096, 5.474, 16.203], [5.45, 5.018, 11.306], [0.278, 4.459, 11.192], [0.693, 9.602, 12.11], [2.598, 0.917, 14.293], [10.35, 3.6, 24.79], [1.492, 9.216, 20.484], [2.86, 7.649, 20.492], [10.348, 10.29, 23.265], [5.099, 9.172, 22.978], [7.021, 10.126, 21.196], [4.859, 7.02, 20.61], [5.098, 6.45, 22.778], [5.099, 3.92, 22.968], [6.847, 3.601, 24.788], [3.884, 2.422, 20.681], [8.598, 9.175, 22.972], [5.092, 0.475, 20.622], [6.848, 5.039, 23.258], [10.351, 6.406, 24.73], [10.346, 1.157, 24.742], [5.193, 5.642, 19.237], [1.598, 9.17, 22.973], [0.093, 7.734, 20.753], [3.529, 5.261, 21.144], [1.598, 7.698, 24.362], [3.171, 10.361, 21.165], [8.712, 4.127, 20.64], [8.599, 3.925, 22.976], [8.498, 4.447, 18.733], [8.725, 1.486, 18.413], [10.254, 6.015, 11.266], [7.18, 2.052, 17.146], [5.106, 1.199, 22.781], [8.598, 6.453, 22.776], [3.346, 8.846, 24.792], [6.643, 2.007, 20.325], [5.14, 8.956, 19.756], [10.275, 10.302, 21.177], [5.321, 3.73, 20.092], [1.598, 2.451, 24.367], [5.418, 9.517, 17.763], [5.098, 7.699, 24.365], [1.606, 4.021, 19.782], [8.69, 9.524, 19.3], [10.351, 5.037, 23.259], [3.349, 6.404, 24.734], [1.603, 6.447, 22.776], [10.347, 8.848, 24.789], [3.348, 10.284, 23.264], [2.612, 0.42, 17.795], [6.848, 6.407, 24.733], [6.849, 8.848, 24.791], [8.6, 1.205, 22.781], [1.867, 2.412, 20.832], [1.6, 3.918, 22.972], [6.802, 4.619, 21.171], [3.35, 3.598, 24.789], [3.35, 5.036, 23.259], [8.598, 7.703, 24.36], [5.1, 2.453, 24.363], [3.351, 1.156, 24.733], [8.56, 0.872, 20.34], [1.595, 1.198, 22.784], [5.805, 3.302, 18.14], [0.899, 2.96, 15.108], [6.849, 10.29, 23.266], [8.629, 8.288, 20.832], [10.254, 5.185, 21.198], [4.504, 0.688, 18.698], [8.599, 2.452, 24.367], [6.921, 0.038, 16.946], [1.548, 1.396, 19.252], [6.853, 1.158, 24.741], [5.639, 7.615, 17.265], [9.822, 2.493, 20.645], [1.54, 5.99, 20.448], [3.592, 5.918, 16.207], [4.301, 9.88, 13.9], [2.893, 2.286, 16.679], [1.012, 0.725, 16.448], [7.15, 6.086, 18.098], [7.148, 7.163, 20.225], [9.081, 8.162, 12.534], [9.626, 9.591, 16.93], [9.425, 2.695, 13.705], [4.923, 7.716, 14.727], [0.045, 3.194, 17.712], [1.47, 9.432, 18.546], [8.67, 2.654, 16.036], [3.872, 9.838, 16.583], [4.468, 3.944, 16.456], [8.993, 7.145, 17.673], [1.53, 5.586, 14.445], [0.526, 7.796, 16.268], [0.937, 6.388, 18.614], [5.342, 1.582, 10.57]]}, "structure_after_r2SCAN": {"cell_angstrom": [10.5, 10.5, 30.0], "elements": "O O O O O O Si Si O Si Si O Si Si O O O Si O O O O O Si O Si O O O O O O Si O O Si Si Si O Si O O O O Si O O O Si O O Si Si Si O Si O O O Si O Si O O O Si O O O Si O O O Hf O Hf O O Hf O O O O O Hf Hf O O O O O O Hf O Hf O O O O Hf O O O O O O Hf Hf Hf Hf O O Hf O O O Hf Hf O O O Hf O O O Hf Hf Hf O Hf O O O Hf Hf O O Hf O O O O O Hf O Ac O O Lu O O Ac Ac O Ac O O O Lu O Ac O O Ac", "tags": "01001011010111000000111110000110010111011001010100001110001000111111111121122112221212221211211211112221111212112222212221212222212112111211211111111111111111111111", "positions_angstrom": [[6.141, 8.973, 7.503], [9.486, 3.646, 10.962], [9.391, 1.949, 9.263], [10.166, 5.298, 6.457], [1.24, 7.969, 10.088], [6.963, 2.756, 8.616], [8.45, 3.288, 9.615], [2.082, 1.79, 15.213], [1.742, 6.793, 5.685], [4.551, 8.812, 10.686], [8.683, 5.002, 7.063], [6.013, 2.455, 15.385], [5.557, 2.964, 13.881], [5.318, 6.722, 15.752], [5.403, 3.307, 6.658], [3.148, 7.397, 7.862], [1.824, 9.548, 8.186], [3.17, 6.574, 6.457], [3.683, 3.306, 8.636], [4.172, 9.455, 9.252], [5.54, 9.815, 11.419], [6.811, 3.929, 13.296], [7.241, 3.321, 10.84], [2.784, 3.793, 9.971], [5.075, 7.332, 10.372], [0.199, 6.823, 6.207], [8.494, 9.266, 6.779], [4.538, 7.1, 5.729], [6.724, 8.22, 5.208], [3.265, 2.683, 10.992], [1.051, 4.164, 12.358], [7.877, 6.436, 6.842], [0.592, 8.653, 8.773], [1.21, 4.052, 9.697], [10.077, 9.801, 9.256], [9.063, 0.418, 9.756], [1.626, 8.382, 11.621], [9.235, 6.488, 12.247], [7.638, 0.006, 9.017], [6.872, 4.607, 11.813], [9.602, 5.647, 13.562], [3.407, 5.007, 6.709], [8.854, 4.558, 8.637], [1.61, 7.257, 12.716], [5.357, 8.448, 6.146], [5.492, 1.7, 12.893], [4.016, 9.436, 6.488], [0.335, 5.221, 16.246], [8.147, 7.855, 5.997], [7.968, 3.675, 6.378], [6.979, 1.038, 6.67], [7.304, 10.127, 7.491], [0.275, 6.656, 17.002], [4.786, 5.798, 10.038], [9.4, -0.207, 13.957], [4.506, 4.257, 7.624], [0.11, 7.644, 7.609], [5.345, 5.358, 8.538], [7.753, 5.927, 11.747], [3.329, 9.028, 7.937], [9.567, 7.525, 5.229], [6.842, 2.643, 7.006], [4.268, 3.864, 14.22], [8.913, 0.225, 11.375], [3.212, 8.899, 11.623], [9.629, 9.674, 12.495], [3.246, 5.37, 10.152], [6.35, 5.447, 16.015], [5.41, 4.931, 11.252], [0.333, 4.558, 10.98], [0.706, 9.657, 12.049], [2.832, 0.93, 14.139], [10.632, 3.62, 24.548], [1.803, 9.245, 20.226], [3.145, 7.64, 20.273], [10.631, 10.31, 23.022], [5.381, 9.192, 22.735], [7.305, 10.153, 20.961], [5.164, 7.075, 20.368], [5.38, 6.47, 22.536], [5.382, 3.94, 22.726], [7.129, 3.621, 24.545], [4.127, 2.429, 20.468], [8.881, 9.195, 22.729], [5.36, 0.533, 20.367], [7.131, 5.059, 23.016], [10.633, 6.426, 24.487], [10.629, 1.177, 24.499], [5.462, 5.709, 19.002], [1.88, 9.19, 22.73], [0.397, 7.751, 20.487], [3.856, 5.225, 20.903], [1.88, 7.718, 24.119], [3.473, 10.358, 20.951], [8.977, 4.131, 20.421], [8.882, 3.945, 22.733], [8.772, 4.495, 18.546], [8.888, 1.57, 18.21], [10.232, 6.076, 11.003], [7.332, 2.096, 16.963], [5.389, 1.219, 22.538], [8.881, 6.473, 22.533], [3.628, 8.866, 24.55], [6.894, 2.054, 20.144], [5.416, 8.986, 19.529], [10.542, 10.299, 20.94], [5.531, 3.81, 19.935], [1.881, 2.471, 24.124], [5.673, 9.525, 17.543], [5.38, 7.719, 24.122], [1.892, 4.032, 19.534], [8.972, 9.577, 19.034], [10.633, 5.057, 23.016], [3.632, 6.424, 24.491], [1.885, 6.468, 22.533], [10.629, 8.868, 24.546], [3.631, 10.304, 23.021], [2.859, 0.425, 17.525], [7.13, 6.427, 24.49], [7.131, 8.868, 24.548], [8.882, 1.225, 22.538], [2.101, 2.426, 20.588], [1.883, 3.938, 22.729], [7.074, 4.678, 20.948], [3.632, 3.618, 24.546], [3.632, 5.056, 23.016], [8.88, 7.723, 24.118], [5.382, 2.473, 24.12], [3.634, 1.176, 24.491], [8.83, 0.887, 20.072], [1.877, 1.218, 22.541], [5.984, 3.348, 17.996], [1.073, 2.988, 14.882], [7.131, 10.311, 23.023], [8.94, 8.343, 20.537], [10.534, 5.188, 20.957], [4.759, 0.718, 18.451], [8.881, 2.472, 24.125], [7.125, 0.08, 16.714], [1.836, 1.334, 19.063], [7.135, 1.178, 24.498], [5.987, 7.652, 17.004], [10.121, 2.508, 20.398], [1.797, 6.016, 20.15], [3.871, 6.009, 16.063], [4.603, 9.908, 13.812], [3.049, 2.357, 16.489], [1.209, 0.761, 16.25], [7.434, 6.089, 17.856], [7.439, 7.21, 19.985], [9.093, 8.121, 12.337], [9.757, 9.599, 16.355], [9.503, 3.125, 13.568], [5.276, 7.658, 14.463], [0.265, 3.174, 17.481], [1.901, 9.382, 18.319], [8.79, 2.747, 15.88], [4.131, 9.803, 16.37], [4.627, 4.004, 16.364], [9.25, 7.17, 17.404], [1.878, 5.577, 14.254], [0.792, 7.792, 15.976], [1.193, 6.395, 18.342], [5.28, 1.639, 10.46]]}, "run_times": ["melt and quench of 2 cells with the learned potential PET-MAD, 64 runs (164 atoms): 3,224 to 7,169 s each on 4 vCPUs (AMD EPYC, Intel Xeon).", "r²SCAN relaxation, 128 runs (164 atoms): 343 to 2,541 s each on 16 vCPUs (AMD EPYC, Intel Xeon).", "HSE06 single point, 4 runs (164 atoms): 760 to 2,092 s each on 16 vCPUs (AMD EPYC, Intel Xeon)."]}